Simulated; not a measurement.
{"material": "amorphous Mg₀.₉Ba₀.₁O₁ on monolayer MoS₂", "family": "amorphous insulators on monolayer channels", "design": {"channel": "MoS2", "host": "Mg", "guest": "Ba", "share": 0.1, "nitrogen": 0}, "what": "one cell of amorphous Mg₀.₉Ba₀.₁O₁", "formula": "Ba6Mg57O63", "method": "Quenched from the melt with the learned potential PET-MAD, which also gave the vibrations, and relaxed with its cell in r²SCAN (our DFT code). The gap with vibrations is from one snapshot, so its difference from the gap at rest is noisy. A gap is at Γ. It passes over one filled level for every 20 anions, and up to as many empty ones that are spread over fewer than ten atoms. The optical permittivity is from r²SCAN in VASP.", "check_against_measurements": {"summary": "This method failed its check, against 20 barriers for holes by photoemission on MoS₂ and WS₂ of one or more layers. A change of insulator was 1.31 eV off (root mean square), where 0.5 was allowed and predicting no change gives 1.28. The values were 1.0 eV off, and the worst, one each of TiO₂ and ZnO, 2.5 eV. Three changes of channel on silica were 0.95 eV off, against 0.57. Six conduction edges by internal photoemission were from 0.4 eV too low to 1.4 eV too high. These figures are from before hydrogen was tethered to the anions in the melt. The channel's gap, which the barrier for electrons subtracts, is unchecked, as are the density, the permittivity and the bonds.", "properties": {}}, "caveats": ["By our own rule, a cell is partly crystallised if its cations' strongest Bragg peak is over half a perfect crystal's. Glassy ones have 0.15 to 0.4 of it, and some lie between.", "The hybrid's gaps of these glasses can miss those of real films by about 2 eV either way. Silica's is 9.9 eV against a measured 8.9 (Afanas'ev and Stesmans, 2000)."], "quench_ps": 13.8, "partly_crystallised": false, "density_g_cm3": 3.255, "optical_permittivity_zz": 2.974, "gap_ev": {"r2scan": 3.228, "hse06": 4.154, "dielectric_dependent_pbe0": 5.678, "dielectric_dependent_pbe0_with_vibrations": 5.523}, "cations": {"Ba": {"anions_around": 5.333, "median_bond_angstrom": 2.707}, "Mg": {"anions_around": 4.351, "median_bond_angstrom": 2.0}}, "largest_force_left_ev_angstrom": 0.022, "structure_from_learned_potential": {"lattice_angstrom": [[11.782, 0.0, 0.0], [0.0, 11.782, 0.0], [0.0, 0.0, 11.782]], "sites_fractional": [["Mg", 0.8185, 0.4425, 0.6509], ["Mg", 0.1569, 0.1515, 0.9334], ["Mg", 0.7291, 0.2621, 0.7924], ["O", 0.9174, 0.9392, 0.7656], ["O", 0.6183, 0.8582, 0.425], ["O", 0.3022, 0.2045, 0.8456], ["Ba", 0.72, 0.9754, 0.87], ["O", 0.1894, 0.8486, 0.7397], ["O", 0.4955, 0.9736, 0.8257], ["O", 0.8404, 0.6089, 0.6815], ["Mg", 0.0454, 0.9641, 0.0815], ["Mg", 0.0936, 0.7175, 0.4907], ["O", 0.2014, 0.2486, 0.0678], ["O", 0.1237, 0.8695, 0.1969], ["Mg", 0.2079, 0.5308, 0.9049], ["Mg", 0.0122, 0.3266, 0.7523], ["Mg", 0.6224, 0.7224, 0.8521], ["O", 0.671, 0.3029, 0.1747], ["Mg", 0.5483, 0.2336, 0.2689], ["O", 0.3852, 0.4468, 0.6715], ["Mg", 0.169, 0.2591, 0.4964], ["Mg", 0.0527, 0.2539, 0.1492], ["O", 0.5529, 0.5828, 0.7891], ["Mg", 0.4009, 0.6158, 0.7228], ["O", 0.5852, 0.3604, 0.3783], ["O", 0.9335, 0.981, 0.3216], ["O", 0.1956, 0.4183, 0.4527], ["Mg", 0.7196, 0.822, 0.5472], ["Mg", 0.4968, 0.6879, 0.1496], ["O", 0.0029, 0.7267, 0.831], ["O", 0.8994, 0.5686, 0.9857], ["Mg", 0.9553, 0.8365, 0.2461], ["O", 0.6796, 0.6597, 0.4987], ["Mg", 0.8902, 0.7768, 0.7133], ["O", 0.9885, 0.0969, 0.5327], ["Mg", 0.6708, 0.6189, 0.6627], ["O", 0.7878, 0.1925, 0.6607], ["O", 0.4752, 0.1914, 0.0203], ["O", 0.2918, 0.1537, 0.5171], ["O", 0.7926, 0.4849, 0.3835], ["O", 0.3319, 0.7027, 0.1367], ["Mg", 0.277, 0.7961, 0.6103], ["Mg", 0.1306, 0.54, 0.3414], ["O", 0.2086, 0.6373, 0.5951], ["Mg", 0.0131, 0.493, 0.0828], ["Mg", 0.9194, 0.2013, 0.9681], ["Mg", 0.925, 0.9389, 0.4782], ["Mg", 0.9461, 0.4184, 0.403], ["O", 0.5441, 0.7006, 0.9939], ["Ba", 0.323, 0.0991, 0.1747], ["Ba", 0.1685, 0.0663, 0.6742], ["Mg", 0.5427, 0.4224, 0.737], ["O", 0.9485, 0.375, 0.575], ["O", 0.8585, 0.7293, 0.3293], ["Mg", 0.6232, 0.2676, 0.0151], ["Mg", 0.3474, 0.6475, 0.3086], ["O", 0.492, 0.7326, 0.3061], ["O", 0.9214, 0.8495, 0.0843], ["Ba", 0.3357, 0.8369, 0.93], ["O", 0.6625, 0.7973, 0.7029], ["Mg", 0.515, 0.7171, 0.4701], ["Mg", 0.4633, 0.1391, 0.8558], ["Mg", 0.3157, 0.5091, 0.5296], ["O", 0.4424, 0.5549, 0.4343], ["O", 0.2784, 0.4947, 0.2602], ["O", 0.6487, 0.4318, 0.9772], ["Mg", 0.5244, 0.9057, 0.2921], ["Mg", 0.5161, 0.8982, 0.677], ["O", 0.7539, 0.1881, 0.9422], ["Mg", 0.0922, 0.4739, 0.5931], ["Mg", 0.352, 0.0073, 0.4711], ["O", 0.3504, 0.4526, 0.9537], ["O", 0.6567, 0.4495, 0.6195], ["O", 0.4828, 0.5154, 0.1491], ["Mg", 0.2821, 0.3366, 0.7452], ["Mg", 0.6358, 0.0148, 0.4683], ["O", 0.1167, 0.2317, 0.3141], ["Mg", 0.2416, 0.3385, 0.2976], ["O", 0.1858, 0.6991, 0.3398], ["Mg", 0.1465, 0.6798, 0.7515], ["Mg", 0.3142, 0.5331, 0.1039], ["O", 0.941, 0.7877, 0.5495], ["Mg", 0.8508, 0.5811, 0.2559], ["Mg", 0.0605, 0.8904, 0.8365], ["Mg", 0.8814, 0.2302, 0.5345], ["O", 0.1509, 0.3085, 0.655], ["Mg", 0.9095, 0.7329, 0.9714], ["O", 0.9476, 0.3451, 0.0492], ["Mg", 0.9925, 0.1306, 0.3573], ["Ba", 0.772, 0.048, 0.188], ["O", 0.0158, 0.5687, 0.4692], ["Mg", 0.6401, 0.4714, 0.1401], ["O", 0.9967, 0.4929, 0.2488], ["Mg", 0.171, 0.7137, 0.1554], ["O", 0.218, 0.8934, 0.4944], ["O", 0.9791, 0.1138, 0.0994], ["O", 0.1515, 0.5774, 0.0541], ["O", 0.3653, 0.9514, 0.3156], ["Mg", 0.6865, 0.7478, 0.308], ["Mg", 0.6359, 0.4972, 0.4595], ["O", 0.2884, 0.6541, 0.8338], ["Mg", 0.4471, 0.4398, 0.301], ["O", 0.6456, 0.8604, 0.1789], ["O", 0.7779, 0.9758, 0.548], ["O", 0.759, 0.7731, 0.9224], ["O", 0.8552, 0.3928, 0.8056], ["Mg", 0.51, 0.5334, 0.9579], ["O", 0.4356, 0.7546, 0.6214], ["O", 0.1471, 0.9813, 0.9497], ["O", 0.0261, 0.1886, 0.8405], ["Ba", 0.4948, 0.2362, 0.552], ["O", 0.5581, 0.2627, 0.7812], ["O", 0.4961, 0.0172, 0.5619], ["Mg", 0.8185, 0.4239, 0.967], ["Mg", 0.9379, 0.5606, 0.8192], ["Mg", 0.2242, 0.8654, 0.3304], ["O", 0.5934, 0.0854, 0.3234], ["O", 0.0916, 0.5013, 0.7776], ["Mg", 0.7436, 0.3352, 0.3208], ["Mg", 0.6968, 0.7476, 0.0707], ["Mg", 0.873, 0.0544, 0.6607], ["Mg", 0.344, 0.2927, 0.9911], ["O", 0.3912, 0.2794, 0.2731], ["Mg", 0.8655, 0.644, 0.4835], ["O", 0.875, 0.2528, 0.3709], ["O", 0.7058, 0.6196, 0.1819]]}, "structure_after_r2scan": {"lattice_angstrom": [[11.352, -0.141, 0.067], [-0.141, 11.567, 0.017], [0.067, 0.017, 12.501]], "sites_fractional": [["Mg", 0.8132, 0.4447, 0.6609], ["Mg", 0.1547, 0.1422, 0.9267], ["Mg", 0.7274, 0.2611, 0.7988], ["O", 0.9368, 0.9345, 0.7476], ["O", 0.6327, 0.8579, 0.4264], ["O", 0.2943, 0.2188, 0.8336], ["Ba", 0.7322, 0.9834, 0.8504], ["O", 0.2037, 0.8494, 0.7287], ["O", 0.4964, 0.9785, 0.8137], ["O", 0.8443, 0.6052, 0.7025], ["Mg", 0.0443, 0.9502, 0.0711], ["Mg", 0.0924, 0.723, 0.4862], ["O", 0.1967, 0.2379, 0.0492], ["O", 0.128, 0.8773, 0.1939], ["Mg", 0.2218, 0.5488, 0.9239], ["Mg", 0.9769, 0.2874, 0.7417], ["Mg", 0.6431, 0.7192, 0.8568], ["O", 0.6579, 0.2991, 0.1837], ["Mg", 0.539, 0.2234, 0.2869], ["O", 0.3744, 0.4535, 0.6748], ["Mg", 0.1431, 0.247, 0.518], ["Mg", 0.0517, 0.2414, 0.1343], ["O", 0.5612, 0.5818, 0.7923], ["Mg", 0.4089, 0.6214, 0.7244], ["O", 0.5784, 0.3464, 0.3938], ["O", 0.9311, 0.9858, 0.3232], ["O", 0.1824, 0.4055, 0.4564], ["Mg", 0.7356, 0.8279, 0.5495], ["Mg", 0.5183, 0.693, 0.1521], ["O", 0.015, 0.7225, 0.8296], ["O", 0.9062, 0.5627, 0.9801], ["Mg", 0.9575, 0.8432, 0.2458], ["O", 0.6842, 0.658, 0.5103], ["Mg", 0.8974, 0.7702, 0.7108], ["O", 0.0028, 0.1166, 0.5228], ["Mg", 0.6731, 0.6241, 0.6638], ["O", 0.8245, 0.1998, 0.6831], ["O", 0.4652, 0.1848, 0.0057], ["O", 0.2804, 0.1534, 0.5197], ["O", 0.7783, 0.4939, 0.3715], ["O", 0.3447, 0.7065, 0.1431], ["Mg", 0.2782, 0.7935, 0.6009], ["Mg", 0.1247, 0.5415, 0.336], ["O", 0.1965, 0.632, 0.595], ["Mg", 0.0113, 0.4903, 0.0864], ["Mg", 0.9154, 0.1959, 0.9669], ["Mg", 0.9305, 0.9473, 0.4724], ["Mg", 0.9318, 0.423, 0.4002], ["O", 0.557, 0.7015, 0.9938], ["Ba", 0.3057, 0.098, 0.1705], ["Ba", 0.1912, 0.0683, 0.6874], ["Mg", 0.535, 0.4225, 0.7345], ["O", 0.9244, 0.3837, 0.5605], ["O", 0.8602, 0.7335, 0.3256], ["Mg", 0.616, 0.2642, 0.028], ["Mg", 0.3566, 0.6445, 0.3033], ["O", 0.5043, 0.7324, 0.3099], ["O", 0.9169, 0.8255, 0.0936], ["Ba", 0.3597, 0.8412, 0.9413], ["O", 0.6747, 0.8011, 0.7041], ["Mg", 0.5228, 0.7171, 0.4684], ["Mg", 0.4609, 0.1447, 0.8492], ["Mg", 0.3118, 0.5093, 0.5331], ["O", 0.4435, 0.5497, 0.4371], ["O", 0.2727, 0.4886, 0.2676], ["O", 0.6451, 0.43, 0.9893], ["Mg", 0.5256, 0.9103, 0.2988], ["Mg", 0.5173, 0.8966, 0.675], ["O", 0.7449, 0.1924, 0.9433], ["Mg", 0.0759, 0.4727, 0.577], ["Mg", 0.343, 0.0094, 0.4668], ["O", 0.3587, 0.4608, 0.9713], ["O", 0.6496, 0.4493, 0.6195], ["O", 0.4848, 0.5186, 0.1763], ["Mg", 0.2391, 0.3699, 0.7556], ["Mg", 0.6342, 0.0159, 0.4682], ["O", 0.1125, 0.218, 0.2799], ["Mg", 0.2313, 0.3304, 0.3148], ["O", 0.1876, 0.7003, 0.3338], ["Mg", 0.1618, 0.6731, 0.7535], ["Mg", 0.3211, 0.5281, 0.1186], ["O", 0.9215, 0.7911, 0.5436], ["Mg", 0.8491, 0.5872, 0.2511], ["Mg", 0.0746, 0.885, 0.8267], ["Mg", 0.8642, 0.2284, 0.5306], ["O", 0.1231, 0.3134, 0.6577], ["Mg", 0.9237, 0.7269, 0.966], ["O", 0.9419, 0.3384, 0.0503], ["Mg", 0.9883, 0.1396, 0.3545], ["Ba", 0.7681, 0.058, 0.1876], ["O", 0.01, 0.5728, 0.4579], ["Mg", 0.6394, 0.4742, 0.1407], ["O", 0.9901, 0.4928, 0.2453], ["Mg", 0.1783, 0.7177, 0.16], ["O", 0.2039, 0.8792, 0.4871], ["O", 0.9706, 0.098, 0.0831], ["O", 0.1556, 0.5823, 0.0645], ["O", 0.3629, 0.9589, 0.3202], ["Mg", 0.6882, 0.7562, 0.3016], ["Mg", 0.6278, 0.4945, 0.4666], ["O", 0.3064, 0.6647, 0.8388], ["Mg", 0.4449, 0.4326, 0.3095], ["O", 0.643, 0.8656, 0.1779], ["O", 0.783, 0.9992, 0.5464], ["O", 0.7752, 0.7912, 0.9221], ["O", 0.8539, 0.3912, 0.8088], ["Mg", 0.5168, 0.5383, 0.9519], ["O", 0.441, 0.7476, 0.6144], ["O", 0.1518, 0.9677, 0.9459], ["O", 0.0177, 0.1702, 0.8425], ["Ba", 0.4816, 0.2406, 0.5639], ["O", 0.5592, 0.2622, 0.7708], ["O", 0.4881, 0.0118, 0.5596], ["Mg", 0.817, 0.4186, 0.9654], ["Mg", 0.9529, 0.5487, 0.8252], ["Mg", 0.2202, 0.867, 0.3284], ["O", 0.5966, 0.0779, 0.3286], ["O", 0.1219, 0.4996, 0.8016], ["Mg", 0.7327, 0.3379, 0.3207], ["Mg", 0.7263, 0.7674, 0.0731], ["Mg", 0.8949, 0.0546, 0.6548], ["Mg", 0.3388, 0.2943, 0.9783], ["O", 0.3818, 0.271, 0.2777], ["Mg", 0.8552, 0.6468, 0.4634], ["O", 0.8643, 0.2552, 0.375], ["O", 0.7095, 0.6297, 0.1727]]}, "run_times": ["r²SCAN and HSE06 on the channel in our DFT code, 2 runs (3 to 12 atoms): 8 to 30 s each on 16 vCPUs (AMD EPYC, Intel Xeon).", "melt, quench and vibrations of the glass with PET-MAD, 6 runs (126 atoms): 1,960 to 3,613 s each on 4 vCPUs (AMD EPYC).", "r²SCAN relaxation of the glass in our DFT code, 6 runs (126 atoms): 153 to 312 s each on 16 vCPUs (AMD EPYC, Intel Xeon).", "levels of the glass in our DFT code, once with HSE06 and twice with dielectric-dependent PBE0, 6 runs (126 atoms): 444 to 692 s each on 16 vCPUs (AMD EPYC).", "melt and quench of the film with PET-MAD, 16 runs (152 atoms): 1,281 to 3,345 s each on 4 vCPUs (AMD EPYC, Intel Xeon).", "relaxation of the sheet on the film with PET-MAD and D3, 16 runs (188 atoms): 494 to 800 s each on 4 vCPUs (AMD EPYC).", "r²SCAN+rVV10 relaxation of the stack in our DFT code, 16 runs (188 atoms): 93 to 398 s each on 16 vCPUs (AMD EPYC, Intel Xeon)."]}